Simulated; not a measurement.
{"formula": "CaPb2O2Cl2", "space_group": "C2/m", "property": "band gap under pressure", "method": {"name": "r²SCAN+rVV10, from cells of slightly less and more volume with the shape and atoms relaxed, at 0 K", "program": "dft", "known_error": "In our tests of r²SCAN on nine mostly stiff crystals without moments, the gap's dE/d ln V was on average 1.0 eV from the measured one and its dE/dP 7 meV per GPa, though a soft crystal's error per GPa can be many times that."}, "notes": ["Its molecules, chains or layers are only weakly bound to one another, so the modulus, and any slope per GPa, is rough.", "The slopes leave out spin–orbit coupling, which can change them.", "The remaining notes are on the crystal's structure and ground state.", "The gap in r²SCAN+rVV10 is typically 20 to 30% too narrow, by our tests.", "With spin–orbit coupling a gap in r²SCAN+rVV10 is usually too narrow, so it needn't be nearer the real one than the gap without."], "structure": {"cell": {"a": 12.802, "b": 3.812, "c": 7.832, "beta": 125.4}, "sites": [["Ca", "2a", 0, 0, 0], ["Pb", "4i", 0.1802, 0, 0.7628], ["O", "4i", 0.1976, 0, 0.0699], ["Cl", "4i", 0.4279, 0, 0.7006]], "relaxed_in": "r²SCAN+rVV10", "starting_structure": "a calculated one, made by putting other elements into a structure from the Materials Project or the Crystallography Open Database and relaxing it with the learned potential PET-OMat"}, "values": {"gap_slope_with_pressure_meV_per_GPa": -106, "gap_slope_with_log_volume_eV": 3.0, "least_direct_gap_slope_with_log_volume_eV": 1.89, "hydrostatic_bulk_modulus_GPa": 28.1}, "ground_state": {"method": "r²SCAN+rVV10", "program": "dft", "energy_above_hull_meV_per_atom": 0, "band_gap_eV": 2.84, "band_gap_with_spin_orbit_eV": 2.71, "magnetic_order": "none"}, "notes_on_the_results": {"notes": ["With 2% less and more volume (steps of 0.02 in ln V), and the shape and atoms relaxed, the pressure changes by +0.62 and −0.51 GPa, which is a bulk modulus of 28.1 GPa. Each 1% of volume changes a by 0.19%, b by 0.18% and c by 0.19%, and the angles too.", "The r²SCAN+rVV10 gap changes by −61 meV when squeezed and by +59 meV when stretched, so dE/d ln V is 3.00 eV and dE/dP is −106.4 meV per GPa.", "The least direct gap changes by −40 meV when squeezed and by +35 meV when stretched, so its dE/d ln V is 1.89 eV and its dE/dP is −67.1 meV per GPa."]}, "run_times": {"this_property": ["r²SCAN+rVV10 relaxation in a fixed cell, 9 runs (7 atoms, 240 k-points): from 8 s (1 step) to 31 s (5 steps) on 16 vCPUs (Intel Xeon), summing to 2.4 min.", "r²SCAN+rVV10 single point with band energies, 3 runs (7 atoms, 60 k-points, bands at 77 k-points): 14 to 15 s each on 4 vCPUs (Intel Xeon), summing to 43 s.", "Together these used 42 vCPU-minutes."]}}